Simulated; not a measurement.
{"formula": "Sc5Zn4In", "space_group": "P4/mmm", "property": "magnetic moments under pressure", "method": {"name": "r²SCAN, from cells of slightly less and more volume with the shape and atoms relaxed, at 0 K", "program": "dft", "known_error": "In our tests of r²SCAN on three strongly magnetic metals, the net moment's fall with pressure was within 12% of the measured one in two of them, but three times too small in YFe₂, and in 29 crystals whose d ln m/d ln V was 1 or more, another meta-GGA found no magnetic order in half, and typically differed by a factor of two in the rest."}, "caution": "The crystal's structure or ground state is in some doubt; see the notes after the results.", "structure": {"cell": {"a": 3.335, "c": 17.28}, "sites": [["Sc", "1a", 0, 0, 0], ["Sc", "2g", 0, 0, 0.1926], ["Sc", "2g", 0, 0, 0.3841], ["Zn", "2h", 0.5, 0.5, 0.0978], ["Zn", "2h", 0.5, 0.5, 0.2862], ["In", "1d", 0.5, 0.5, 0.5]], "relaxed_in": "r²SCAN", "starting_structure": "a guess, made by putting other elements into a known structure and scaling its cell"}, "values": {"log_moment_slope_with_log_volume": 0.71, "hydrostatic_bulk_modulus_GPa": 80.2}, "ground_state": {"method": "r²SCAN", "program": "dft", "energy_above_hull_meV_per_atom": 0, "magnetic_order": "antiferromagnetic", "kind_of_order_is_decided_in_this_method": false}, "notes_on_the_results": {"notes": ["With 2% less and more volume (steps of 0.02 in ln V), and the shape and atoms relaxed, in the same magnetic order, the pressure changes by +1.67 and −1.54 GPa, which is a bulk modulus of 80.2 GPa. Each 1% of volume changes a by 0.33% and c by 0.34%.", "The integral of the spin density's size, which is 0.07 μB per atom, changes by −1.28% when squeezed and by +1.56% when stretched, so d ln m/d ln V is 0.71.", "The remaining notes are on the crystal's structure and ground state.", "The magnetic order is undecided, since the lowest states are too close to rank with confidence. DFT often gives a metal weak moments that the real one lacks, so this one's may not be real."]}, "run_times": {"this_property": ["r²SCAN relaxation in a fixed cell, 5 runs (20 atoms, 242 k-points, spin-polarised): from 37 s (1 step) to 96 s (3 steps) on 16 vCPUs (Intel Xeon), summing to 5.1 min."]}}